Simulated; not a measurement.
{"material": "amorphous Al₂O₃", "defect": "N in place of O", "method": "These results are calculated by density functional theory, in the hybrid HSE06 unless a key names another functional. The film is modelled by 6 periodic cells, with no surface, which were chosen from 8 for a low energy and a wide gap. First the learned potential PET-MAD-S 1.6 quenched them from the melt at about 60 K/ps, with springs to keep hot anions from pairing. r²SCAN then aged each by keeping whichever of over 100 local disturbances lowered it, and r²SCAN+rVV10 relaxed it to zero stress. Plain r²SCAN then relaxed its atoms once more. Each site is a random O atom of a cell. The film only relaxes about the defect, and isn't melted or annealed with it, so an impurity that was there during growth may be bonded otherwise. Our plane-wave PAW DFT code relaxed each charge at fixed volume and spin, first in r²SCAN (500 eV) from distorted starts and from the neighbouring charges' structures, and then in HSE06 (450 eV) from the best of those, at the k-point (¼, ¼, ¼), with Γ too for the band edges. Spin–orbit coupling and zero-point motion are left out. Charged cells have Kumagai and Oba's correction, and vertical levels that of Gake et al., both in our own code, with the film's dielectric constants from perturbation theory in r²SCAN, at Γ in one to three of its cells.", "known_error": "In our tests, mostly on vacancies, H and main-group guests in oxides and nitrides, a site's thermodynamic level in HSE06 moved by 0.05 eV in VASP at the same structures (root mean square), by 0.2 in a cell four times as large, and by 0.2 with 60% more starts, which moved a mean of six sites by 0.1. Most hardly moved, and a few by 1 eV or more. Those starts moved HSE06's vertical levels by 0.4 eV, and formation energies in both HSE06 and r²SCAN by 0.2, apart from two sites in Si₃N₄. Where we compared them, HSE06's gaps of such cells lay from about 1.5 eV under measured ones (SiO₂ and AlN) to about 1 over (Nb₂O₅), so whether a level near an edge is in a real film's gap isn't settled.", "check_against_measurements": "In HSE06, eleven vertical levels in amorphous oxides were 0.9 eV from measured absorption, photoemission and detrapping energies (root mean square), which misses our bar of 0.6, though an absorption also has the attraction that these leave out. The error in a change was 1.2 eV, against 2.1 for predicting none. HSE06's thermodynamic levels in two silicate glasses failed against redox potentials in melts: under 80% of pairs were in order, and changes were worse than predicting none. A melt compensates each charge and these cells don't, and the errors follow the defect's charge, by about 1 eV for each unit.", "definitions": "A level is the Fermi level at which two relaxed charges are equal in energy, whatever barrier lies between them. A vertical level keeps the atoms of its first charge, and has no attraction between electron and hole. Each method's edges are its own highest filled and lowest empty levels of the same cell with nothing added. They can be tail states, and they and the film's own traps can lie on the miscoordinated atoms that a fast quench leaves. U is the level at which a charge gains an electron less that at which it loses one. It is given only at sites where every carrier is on or beside the defect, so its mean needn't be the difference of the mean levels. A carrier counts as spread if under about half of it lies in a sphere of 15 atoms' volume. So small a cell can't hold a shallow, hydrogen-like state. A state with no unpaired electron is spin-restricted. Each method has its own state of each charge, which is the lowest that it found, except that one with a spread carrier has to be 0.7 eV lower to count, and one with a carrier trapped elsewhere 0.5 eV. Charges that weren't tried can be lower, as the film itself can trap further carriers. A bond is any contact within 0.45 Å of the covalent radii's sum that no third atom bridges at over 80°. Formation energies have the Fermi level at the method's own valence edge, and exchange atoms with N₂ molecules and O₂ molecules. They leave out what the glass itself gained, where undoing the defect shows a gain. An atom's spin or share is that in its Voronoi cell.", "charges_tried": ["+1", "0", "−1"], "site": "6 of 6", "place_angstrom": [6.21, 6.28, 1.62], "bonds_of_the_O_that_was_there_in_r2scan": "Al at 1.71, Al at 1.77, Al at 1.87 Å", "the_host_cells_atoms_by_number_of_bonds_in_r2scan": {"Al": {"4": 23, "5": 18, "6": 3}, "O": {"2": 2, "3": 60, "4": 4}}, "structure_before_relaxing_made_from_the_r2scan_host": {"lattice_angstrom": [[10.379, -0.126, -0.168], [-0.122, 10.994, 0.298], [-0.164, 0.294, 10.325]], "positions_angstrom": {"Al1": [9.37, 5.5, 9.98], "Al2": [4.65, 4.14, 8.92], "Al3": [6.24, 9.67, 0.53], "Al4": [5.31, 1.0, 8.33], "Al5": [2.15, 4.43, 6.67], "Al6": [9.16, 10.41, 7.39], "Al7": [10.15, 7.38, 1.06], "Al8": [6.72, 7.25, 6.27], "Al9": [5.57, 5.66, 3.26], "Al10": [0.75, 8.6, 6.04], "Al11": [1.83, 10.7, 7.97], "Al12": [3.55, 9.36, 9.43], "Al13": [1.16, 7.33, 8.89], "Al14": [2.05, 1.73, 5.33], "Al15": [7.47, 1.43, 6.8], "Al16": [10.28, 11.08, 3.56], "Al17": [8.65, 8.2, 3.78], "Al18": [3.04, 5.98, 4.01], "Al19": [3.95, 3.55, 1.84], "Al20": [4.0, 6.62, 7.93], "Al21": [2.92, 0.42, 2.65], "Al22": [7.67, 2.97, 0.29], "Al23": [0.22, 1.63, 0.87], "Al24": [8.01, 4.48, 5.14], "Al25": [8.55, 0.62, 9.44], "Al26": [1.61, 8.7, 3.57], "Al27": [1.1, 4.72, 2.21], "Al28": [7.91, 8.29, 9.04], "Al29": [9.87, 2.8, 3.22], "Al30": [7.86, 5.78, 2.03], "Al31": [0.35, 6.05, 4.68], "Al32": [4.38, 8.55, 2.34], "Al33": [7.7, 0.39, 2.15], "Al34": [0.78, 10.07, 10.88], "Al35": [10.03, 5.36, 7.37], "Al36": [4.69, 3.72, 5.64], "Al37": [6.99, 10.04, 4.84], "Al38": [2.98, 2.4, 10.17], "Al39": [3.97, 9.02, 6.15], "Al40": [5.11, 0.81, 4.88], "Al41": [5.52, 6.89, 0.17], "Al42": [7.06, 4.31, 7.69], "Al43": [6.58, 2.65, 3.2], "Al44": [0.52, 2.28, 8.1], "O45": [4.55, 5.19, 4.71], "O46": [7.18, 8.22, 4.81], "O47": [6.41, 8.48, 9.95], "O48": [0.77, 9.97, 4.61], "O49": [6.97, 5.53, 6.29], "O50": [1.69, 1.3, 7.05], "O51": [0.57, 3.09, 1.83], "O52": [8.92, 2.34, 10.09], "O53": [8.6, 4.95, 8.4], "O54": [5.81, 9.51, 2.21], "O55": [10.44, 4.52, 3.46], "O56": [5.61, 1.06, 6.58], "O57": [8.2, 3.13, 3.87], "O58": [7.76, 3.13, 6.46], "O59": [5.17, 9.98, 5.28], "O60": [2.89, 7.78, 8.69], "O61": [2.81, 4.63, 2.67], "O62": [3.76, 3.77, 0.11], "O63": [8.71, 7.18, 10.12], "O64": [7.9, 10.87, 6.22], "O65": [0.64, 3.85, 7.33], "O66": [8.39, 4.48, 0.94], "O67": [7.63, 10.67, 0.83], "O68": [3.2, 5.08, 7.87], "O69": [5.5, 3.97, 2.48], "O70": [1.29, 2.3, 9.73], "O71": [0.74, 8.18, -0.24], "O72": [4.92, 7.58, 6.72], "O73": [1.93, 5.6, 5.42], "O74": [5.42, 2.56, 4.56], "O75": [4.33, 7.06, 3.25], "O76": [9.32, 1.2, 2.35], "O77": [6.41, 3.8, 9.38], "O78": [3.05, 9.62, 2.83], "O79": [6.94, 1.99, 1.59], "O80": [3.31, 0.85, 4.36], "O81": [7.06, 1.18, 8.53], "O82": [4.19, 8.06, 0.6], "O83": [9.46, 1.14, 7.66], "O84": [2.98, 3.16, 5.77], "O85": [8.5, 10.0, 3.59], "O86": [2.47, 8.45, 5.41], "O87": [0.34, 5.85, 1.19], "O88": [2.14, 10.47, 9.74], "O89": [10.05, 7.63, 4.68], "O90": [1.61, 6.89, 3.4], "O91": [10.93, 8.78, 1.91], "O92": [3.58, 1.74, 1.61], "O93": [5.32, 3.91, 7.24], "O94": [10.02, 11.2, 10.48], "O95": [4.12, 2.17, 8.88], "O96": [3.39, 10.0, 7.56], "O97": [0.5, 5.73, 9.14], "O98": [4.87, 10.58, 9.69], "O99": [1.16, 11.48, 2.37], "O100": [6.63, 0.63, 3.67], "O101": [5.1, 6.08, 9.18], "O102": [7.79, 7.94, 7.4], "O103": [0.53, 7.24, 7.24], "O104": [0.4, 9.88, 7.29], "O105": [7.31, 5.49, 3.72], "O106": [0.53, 1.77, 4.43], "O107": [8.49, 9.93, 8.92], "O108": [8.81, 7.24, 2.33], "O109": [9.52, 5.26, 5.68], "N110": [6.21, 6.28, 1.62]}}, "gap_in_hse06_ev": 5.28, "gap_in_r2scan_ev": 4.16, "levels": [{"charges": "+1/0", "above_valence_edge_in_hse06_ev": 1.28, "below_conduction_edge_in_hse06_ev": 3.99, "above_valence_edge_in_r2scan_ev": 0.23}, {"charges": "0/−1", "above_valence_edge_in_hse06_ev": 2.57, "below_conduction_edge_in_hse06_ev": 2.7, "above_valence_edge_in_r2scan_ev": 1.76}], "vertical_levels": [{"from_charge": "0", "to_charge": "−1", "above_valence_edge_in_hse06_ev": 4.03, "below_conduction_edge_in_hse06_ev": 1.25}, {"from_charge": "−1", "to_charge": "0", "above_valence_edge_in_hse06_ev": 1.04, "below_conduction_edge_in_hse06_ev": 4.24}], "u_by_charge_in_hse06_ev": {"0": 1.29}, "states_in_hse06": [{"charge": "+1", "unpaired_electrons": 0, "carriers": "on or beside the defect", "lowest_of_the_charges_tried_at_fermi_levels": "below 1.28 eV", "formation_energy_in_hse06_ev": 4.15, "formation_energy_in_r2scan_ev": 5.13, "correction_included_in_hse06_ev": 0.21, "bonds_of_the_added_N": "O at 1.52, Al at 1.83, Al at 1.89, Al at 1.92 Å", "new_bonds_between_anions": ["O69–N110 at 1.52 Å"], "other_minima": [{"uncorrected_energy_over_this_in_hse06_ev": 0.82, "unpaired_electrons": 2, "carriers": "some trapped elsewhere in the film"}], "unpaired_electrons_tried_in_either_method": [0, 2], "starts": {"HSE06": 2, "r²SCAN": 10}, "largest_force_ev_per_angstrom": 0.024, "relaxed_positions_of_atoms_that_moved_over_0.15_angstrom": {"Al9": [5.62, 5.91, 3.49], "Al16": [10.41, 11.18, 3.55], "Al19": [3.97, 3.71, 1.75], "Al43": [6.83, 2.43, 3.37], "O47": [6.43, 8.38, 10.15], "O69": [5.52, 4.54, 2.14], "O74": [5.39, 2.67, 4.35], "O75": [4.35, 7.2, 3.37], "O85": [8.31, 9.9, 3.56], "N110": [6.06, 5.87, 1.63]}}, {"charge": "0", "unpaired_electrons": 1, "carriers": "on or beside the defect", "lowest_of_the_charges_tried_at_fermi_levels": "above 1.28 eV and below 2.57 eV", "formation_energy_in_hse06_ev": 5.43, "formation_energy_in_r2scan_ev": 5.36, "bonds_of_the_added_N": "Al at 1.79, Al at 1.84, Al at 1.90 Å", "atoms_with_most_spin": [{"atom": "N110", "spin": 0.85}], "unpaired_electrons_tried_in_either_method": [1], "starts": {"HSE06": 1, "r²SCAN": 12}, "largest_force_ev_per_angstrom": 0.006}, {"charge": "−1", "unpaired_electrons": 0, "lowest_of_the_charges_tried_at_fermi_levels": "above 2.57 eV", "formation_energy_in_hse06_ev": 8.01, "formation_energy_in_r2scan_ev": 7.12, "correction_included_in_hse06_ev": 0.23, "bonds_of_the_added_N": "Al at 1.72, Al at 1.78, Al at 1.81 Å", "unpaired_electrons_tried_in_either_method": [0], "starts": {"HSE06": 1, "r²SCAN": 7}, "largest_force_ev_per_angstrom": 0.024, "relaxed_positions_of_atoms_that_moved_over_0.15_angstrom": {"O75": [4.23, 7.14, 3.41], "N110": [6.11, 6.46, 1.72]}}]}